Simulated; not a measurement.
{"formula": "Ca4AuGa", "space_group": "C2/c", "property": "orbital make-up of the electronic states", "method": {"name": "r²SCAN, with Löwdin's projections of the states", "program": "our DFT code", "known_error": "In our tests on 61 crystals, our DFT code and VASP agreed within 0.05 eV on a centre and 1 point on a share nine times in ten, but another choice of orbitals often changes a share by 10 to 60% of itself, and typically moves a centre by 0.1 eV, or by 0.3 for an early metal's d and 0.7 for a metal's p."}, "notes": ["Our DFT code projects the states on free atoms' orbitals, made orthogonal by Löwdin's method, and our own script averages over energy, so counts and shares are approximate.", "A shell's centre is the mean energy of the middle 80% of its filled states, over all its element's atoms, and its marks are the means around their 10% and 90% points. Its count includes its share of the bonds, so a formally empty shell has one too.", "Energies are from the Fermi level, and states are counted down to −12 eV, or −17 for Ga 4s and Ga 4p. A shell may have gaps between its marks, so its centre is a mean and needn't be a level. Weight in a distant band can pull a mark far out, and the centre too.", "Densities of states are of both spins, and are converged to about 5%, except beside narrow peaks and in dips. Those at the Fermi level are averaged over about 0.1 eV, so beside a steep edge they take in its tail.", "The rest of the states lies in shells that aren't named, such as most elements' outer s, or in no orbital, as between the atoms. Most metals' empty p shells aren't projected on, so their neighbours' counts and shares take in part of that weight.", "The empty d shell of Ca is projected on for the shares, and not for the counts.", "The d shell of Ca is wide enough to take in part of the neighbours' states, so its weight at the Fermi level can be too high.", "These states are calculated without spin–orbit coupling, which would split Au 5d."], "values": {"filled_shells": {"Au 5d": {"electrons_per_atom": 9.9, "centre_eV": -4.7, "lower_mark_eV": -4.8, "upper_mark_eV": -4.5}, "Ga 4s": {"electrons_per_atom": 1.7, "centre_eV": -5.75, "lower_mark_eV": -7.0, "upper_mark_eV": -2.5}, "Ga 4p": {"electrons_per_atom": 3.4, "centre_eV": -1.19, "lower_mark_eV": -3.0, "upper_mark_eV": -0.2}}, "states_at_the_fermi_level_per_eV_per_atom": 0.76, "mean_states_per_eV_per_atom_in_ranges_from_the_fermi_level": {"−1.5 to 0 eV": 0.58, "−0.3 to 0 eV": 0.75, "0 to 0.3 eV": 0.65, "0 to 1.5 eV": 0.81}, "shares_at_the_fermi_level_percent": {"Ca 3d": 47, "Ga 4p": 22, "Ga 4s": 1, "Au 5d": 1, "the rest": 30}, "states_at_the_fermi_level_per_eV_per_atom_of_its_element": {"Ca 3d": 0.54, "Au 5d": 0.034, "Ga 4s": 0.035, "Ga 4p": 0.98}}, "structure": {"cell": {"a": 9.614, "b": 13.825, "c": 6.804, "beta": 124.88}, "sites": [["Ca", "8f", 0.1286, 0.1789, 0.0969], ["Ca", "8f", 0.194, 0.442, 0.2563], ["Au", "4e", 0, 0.6357, 0.25], ["Ga", "4e", 0, 0.0018, 0.25]], "relaxed_in": "r²SCAN", "starting_structure": "a calculated one from the Alexandria database"}, "ground_state": {"method": "r²SCAN", "program": "our DFT code", "energy_above_hull_meV_per_atom": 52, "magnetic_order": "none"}, "notes_on_the_results": {"notes": ["Within 1.5 eV of the Fermi level the density of states, per eV and atom and averaged over about 0.1 eV, is highest (1.08) at the upper end of that range. Within 1.5 eV of the Fermi level it is lowest (0.31) at the lower end of that range."]}, "run_times": {"this_property": ["Our DFT code, r²SCAN single point with density of states, 2 runs (12 atoms, 6×6×6 k-mesh, 11×11×11 k-mesh for the density of states): 66 to 79 s each on 16 vCPUs (AMD EPYC).", "Of these, the runs added for the analysis of the shells (methods run: r²SCAN) used 21 vCPU-minutes.", "Of these, the runs added for the analysis of the Fermi level (methods run: r²SCAN) used 18 vCPU-minutes.", "A calculation may also rest on runs that weren't added for it."]}}